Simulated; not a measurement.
{"title": "Next cycle's ligand exchange, on α-cristobalite SiO₂(101) with 4.9 single silanols per nm²: first HfCl₄ binds at O–H and loses Cl as HCl; then H₂O replaces the grafted group's Cl with OH, releasing HCl (three times); and in this step Ti(OMe)₄ monomer binds at the grafted group's O–H and loses OMe as MeOH", "sort": "next cycle's ligand exchange", "process": "Steps of this sort occur in a precursor's half-cycle of atomic layer deposition. These molecules and this surface are one of many combinations that were calculated for comparison, and need not be a working process.", "equation": "Hf–O–H* + Ti(OMe)₄ → Hf–O–Ti(OMe)₃* + MeOH", "notation": "A star marks what is bound to the surface. The atoms before a grafted atom count the surface's hydrogens that its ligands have taken, and it may be bonded to more. OMe is methoxo. Ti(OMe)₄ arrives as a monomer. Such compounds can form dimers or chains, and the energies leave out what it takes to part those.", "surface": "α-cristobalite SiO₂(101) with 4.9 single silanols per nm², carrying the product of O–H* + HfCl₄ → O–HfCl₃* + HCl, and then of O–HfCl₃* + H₂O → O–HfCl₂(OH)* + HCl, and then of O–HfCl₂(OH)* + H₂O → O–HfCl(OH)₂* + HCl, and then of O–HfCl(OH)₂* + H₂O → O–Hf(OH)₃* + HCl. Its Hf atom is bonded to one O and one OH of the face's own", "molecules": ["HfCl₄, hafnium tetrachloride", "H₂O, water", "Ti(OMe)₄, tetramethoxotitanium", "MeOH, methanol"], "series": [{"series": "on α-cristobalite SiO₂(101) with 4.9 single silanols per nm²: first HfCl₄ binds at O–H and loses Cl as HCl; then H₂O replaces the grafted group's Cl with OH, releasing HCl (three times); and in this step TiL₄ binds at the grafted group's O–H and loses L as HL", "what_changes": "the ligand L", "here": "OMe (monomer)"}, {"series": "on α-cristobalite SiO₂(101) with 4.9 single silanols per nm², at a grafted M–OH: Ti(OMe)₄ monomer binds at O–H and loses OMe as MeOH", "what_changes": "the hydroxide or amide that is grafted beneath", "here": "Hf(OH)₃"}], "method": {"slab": "The slab was cut from the bulk crystal, with two sheets of tetrahedra. Its lowest layers are held at the bulk's places, and their cut bonds are capped with H. Its top was annealed with the learned potential PET-MAD-S 1.6, and r²SCAN+rVV10 then chose among several forms. The cell has r²SCAN+rVV10's own lattice constants. For this record DFT relaxed all but the 40 held atoms of the slab's 118 (HfSi₃₂H₁₈O₆₇), in a periodic cell of 12.86 by 12.86 Å at 99° (1.63 nm²) that is 27.5 Å high.", "dft": "Plane-wave PAW DFT in our DFT code, with a cutoff of 540 eV (around which the plane waves fade out), the Γ point alone, Gaussian smearing of 0.01 eV and a dipole correction. Each gas is one molecule in a box, at the same cutoff. Structures were converged on r²SCAN+rVV10's own forces, to 0.03 eV/Å unless a doubt says otherwise, by our optimiser, in which a learned potential only chooses the next point. Each energy is then a single point with a search for lower electronic states, magnetic ones included. The values in HSE06-D3(BJ), rev-vdW-DF2, RPBE and ωB97M-V are such single points on r²SCAN+rVV10's structures, and not those methods' own minima or saddles. RPBE has no dispersion term, so can put a state that dispersion binds, as it does a large adsorbed molecule, far too high.", "search": "Paths were searched with the potential PET-MAD (PET-MAD-S 1.6, learned from r²SCAN without spin), with D3(BJ) added. From 8 choices of reacting atoms it relaxed 224 poses with the bonds half made, tried to climb from 32 of them to saddles, and drove the bonds from 20 other starts, and found 37 paths, repeats included. The choices were of these sorts: at an OH bonded to one Hf, with that group's own hydrogen; at an OH bonded to one Hf, with the proton of a neighbour, an OH bonded to one Hf. A second learned potential made 189 further searches for saddles and relaxed 200 poses of the adsorbed gas. The path that is given began as the second potential's proposal. 9 of the lowest paths were then tried in DFT. The record gives one that runs downhill from the gas if there is one, and otherwise the lowest, preferring those without side reactions. Each saddle has a negative curvature in DFT, and was followed down on both sides. A lower path, or another reaction altogether, may exist. Any barrier between the gas and the path's start wasn't searched for in DFT.", "zero_point_terms": "They are harmonic, from the vibrations of 12 atoms at and around the reacting bonds, with all the others held. Each is for r²SCAN+rVV10's own states, and needn't suit a method whose value is between others. None is given for a value whose free molecule isn't wholly among those atoms.", "warnings": "The optimiser's points go through the program's interface for dynamics, which can warn of a trajectory's energy whenever the search jumps to an unrelated structure. A real change of electronic state at a given structure shows against its single point, and is then listed as a doubt."}, "known_errors": ["This sort of step missed our check against measurements. Against 4 measured apparent activation energies, of silanes with silica's OH and of water with Al–CH₃, with zero-point terms added, r²SCAN+rVV10 was off by 0.27 eV on average (31% of their mean size), and too low in 2. On the same structures the error was 0.26 eV (30%) in HSE06-D3(BJ), 0.28 eV (33%) in rev-vdW-DF2, 0.48 eV (56%) in RPBE. Of 5 differences over 0.3 eV between those cases, r²SCAN+rVV10 had the right sign in 3, and was off by 0.45 eV (55%) on average. One reference was measured in supercritical CO₂, and one is our slope through two measured rates. No barrier of a metal precursor, or on a nitride, was checked. As a rough test of energies, one molecule's ligand exchanges in r²SCAN+rVV10 released this share of a whole cycle's measured heat, which includes the film's condensation: 72% for Al₂O₃.", "In 97 random steps of this kind, searched with one potential, a second search with twice the tries found a path more than 0.1 eV lower, or one with no barrier, in 16, where barriers averaged 0.9 eV. Three slower ones hadn't ended, and neither search can find a mechanism that wasn't among its routes.", "On our structures, mostly of non-metals, VASP's single points repeated 133 of r²SCAN+rVV10's barriers to 0.008 eV on average (1% of their mean size), and 159 reaction energies to 0.012 eV (1%). A finer k-mesh moved such values by under 0.01 eV on average (under 1%), and by 0.17 eV at most.", "Energies are electronic ones, extrapolated to no smearing, with no zero-point, thermal or entropy terms and no spin–orbit coupling. They hold for this slab and coverage, and the slab's size wasn't varied for this case."], "doubts": ["Some of these results are doubtful; see the notes after them."], "reacting_bonds": {"site_and_mechanism": "at an OH bonded to one Hf, with that group's own hydrogen", "bonds_to_form": ["H116–O121", "Ti119–O114"], "bonds_to_break": ["O114–H116"], "bonds_free_to_break_or_stay": ["Ti119–O121"]}, "outcome": "One saddle was found on the path. The path's largest rise is from the adsorbed complex to the products apart.", "values": [{"quantity": "barrier", "definition": "The energy of the saddle less that of the adsorbed complex. The path itself starts 0.27 eV above the latter, and no barrier between those two was calculated.", "eV": {"r²SCAN+rVV10": 0.87, "HSE06-D3(BJ)": 0.85, "rev-vdW-DF2": 0.82, "RPBE": 0.84, "ωB97M-V": 0.94}, "agreement": "The slab's 4 methods with dispersion span 0.12 eV, or 14% of r²SCAN+rVV10's value.", "zero_point_term_to_add_eV": {"r²SCAN+rVV10": -0.1}}, {"quantity": "saddle's energy from the gas", "definition": "The energy of the saddle less that of the reactants apart. It's negative where the saddle lies below the gas's level.", "eV": {"r²SCAN+rVV10": -1.32, "HSE06-D3(BJ)": -1.15, "rev-vdW-DF2": -1.06, "RPBE": 0.35, "ωB97M-V": -1.21}, "agreement": "The slab's 4 methods with dispersion agree on the sign, and span 0.26 eV, or 20% of r²SCAN+rVV10's value. RPBE, without dispersion, has the opposite sign to r²SCAN+rVV10."}, {"quantity": "reverse barrier", "definition": "The energy of the saddle less that of the path's end.", "eV": {"r²SCAN+rVV10": 0.7, "HSE06-D3(BJ)": 0.76, "rev-vdW-DF2": 0.68, "RPBE": 0.71, "ωB97M-V": 0.81}, "agreement": "The slab's 4 methods with dispersion span 0.13 eV, or 19% of r²SCAN+rVV10's value.", "zero_point_term_to_add_eV": {"r²SCAN+rVV10": -0.15}}, {"quantity": "largest rise", "definition": "Each method's own largest rise from one state to a later one, between the reactants and the products, among the states that it calculated. In r²SCAN+rVV10 it's from the adsorbed complex to the products apart.", "eV": {"r²SCAN+rVV10": 1.32, "HSE06-D3(BJ)": 1.1, "rev-vdW-DF2": 1.14, "RPBE": 0.84, "ωB97M-V": 1.22}, "agreement": "The slab's 4 methods with dispersion span 0.22 eV, or 17% of r²SCAN+rVV10's value.", "zero_point_term_to_add_eV": {"r²SCAN+rVV10": -0.04}}, {"quantity": "adsorption energy", "definition": "The energy of the adsorbed complex less that of the reactants apart. It's negative where the gas binds, before it reacts. Only places near the reacting sites were searched.", "eV": {"r²SCAN+rVV10": -2.19, "HSE06-D3(BJ)": -2.0, "rev-vdW-DF2": -1.87, "RPBE": -0.49, "ωB97M-V": -2.15}, "agreement": "The slab's 4 methods with dispersion agree on the sign, and span 0.32 eV, or 15% of r²SCAN+rVV10's value. RPBE, without dispersion, has the same sign as r²SCAN+rVV10."}, {"quantity": "reaction energy", "definition": "The energy of the products apart less that of the reactants apart. It's negative where the step releases energy. The surface after was relaxed from this path's end, and may not be in its lowest form.", "eV": {"r²SCAN+rVV10": -0.87, "HSE06-D3(BJ)": -0.9, "rev-vdW-DF2": -0.73, "RPBE": -0.13, "ωB97M-V": -0.94}, "agreement": "The slab's 4 methods with dispersion agree on the sign, and span 0.21 eV, or 24% of r²SCAN+rVV10's value. RPBE, without dispersion, has the same sign as r²SCAN+rVV10."}, {"quantity": "reaction energy to the lowest product found", "definition": "The same equation's energy, to the lowest product of a separate search over sites and conformers, which a learned potential proposed and DFT relaxed. No path to that product was calculated. This case's series take this value. Its route or site, before it relaxed: at an OH on Hf, with the proton of a neighbour, an OH bonded to one Hf and one Si, with the protons on and beside the graft free to move. In it O104 is bonded to Si81 and Hf110; O105 is bonded to H115 and Si82; O111 is bonded to H113, Ti119 and Hf110; H113 is bonded to O111; O114 is bonded to H116 and Hf110; H115 is bonded to O105; H116 is bonded to O114; O117 is bonded to H118, Ti119 and Hf110; H118 is bonded to O117; Ti119 is bonded to O131, O126, O136, O111 and O117.", "eV": {"rev-vdW-DF2": -1.23, "RPBE": -0.24}}, {"quantity": "reaction energy before anything leaves", "definition": "The energy of the path's end less that of the reactants apart.", "eV": {"r²SCAN+rVV10": -2.02, "HSE06-D3(BJ)": -1.91, "rev-vdW-DF2": -1.74, "RPBE": -0.36, "ωB97M-V": -2.02}, "agreement": "The slab's 4 methods with dispersion agree on the sign, and span 0.28 eV, or 14% of r²SCAN+rVV10's value. RPBE, without dispersion, has the same sign as r²SCAN+rVV10."}, {"quantity": "desorption energy of what leaves", "definition": "The energy of the products apart less that of the path's end. It includes the surface's relaxation afterwards, and no barrier to it was searched for.", "eV": {"r²SCAN+rVV10": 1.15, "HSE06-D3(BJ)": 1.01, "rev-vdW-DF2": 1.0, "RPBE": 0.23, "ωB97M-V": 1.08}, "agreement": "The slab's 4 methods with dispersion agree on the sign, and span 0.15 eV, or 13% of r²SCAN+rVV10's value. RPBE, without dispersion, has the same sign as r²SCAN+rVV10.", "zero_point_term_to_add_eV": {"r²SCAN+rVV10": -0.08}}], "rate_constants": {"about": "log₁₀ of rates in s⁻¹ over one saddle at one site, by harmonic transition-state theory. Each takes its method's energies, and r²SCAN+rVV10's quantum vibrations of the atoms that the zero-point terms cover, with those under 50 cm⁻¹ raised to that. The spread is that of the methods with dispersion. It isn't the whole error, since tunnelling, other paths, anharmonic motion and the other atoms' entropy are left out. None is given where a barrier is too low for the theory, or from a molecule that the method binds by under 3kT. They haven't been checked against measurements, and aren't rates of growth or etching.", "tables": [{"of": "From the adsorbed complex over the saddle. The molecule can desorb instead, so this doesn't rank gases by how readily they react. The products lie above this saddle, so the whole step can be far slower.", "rates": [{"celsius": 100, "log10_per_second": {"r²SCAN+rVV10": 2.1, "HSE06-D3(BJ)": 2.4, "rev-vdW-DF2": 2.8, "RPBE": 2.5, "ωB97M-V": 1.1}, "spread_in_decades": 1.7}, {"celsius": 200, "log10_per_second": {"r²SCAN+rVV10": 4.3, "HSE06-D3(BJ)": 4.5, "rev-vdW-DF2": 4.8, "RPBE": 4.7, "ωB97M-V": 3.5}, "spread_in_decades": 1.3}, {"celsius": 300, "log10_per_second": {"r²SCAN+rVV10": 5.7, "HSE06-D3(BJ)": 5.9, "rev-vdW-DF2": 6.2, "RPBE": 6.0, "ωB97M-V": 5.1}, "spread_in_decades": 1.1}, {"celsius": 400, "log10_per_second": {"r²SCAN+rVV10": 6.7, "HSE06-D3(BJ)": 6.9, "rev-vdW-DF2": 7.1, "RPBE": 7.0, "ωB97M-V": 6.2}, "spread_in_decades": 0.9}]}, {"of": "Backwards from the path's end over the saddle. The molecule can desorb instead, so this doesn't rank gases by how readily they react.", "rates": [{"celsius": 100, "log10_per_second": {"r²SCAN+rVV10": 5.2, "HSE06-D3(BJ)": 4.4, "rev-vdW-DF2": 5.4, "RPBE": 5.1, "ωB97M-V": 3.7}, "spread_in_decades": 1.7}, {"celsius": 200, "log10_per_second": {"r²SCAN+rVV10": 6.8, "HSE06-D3(BJ)": 6.2, "rev-vdW-DF2": 7.0, "RPBE": 6.7, "ωB97M-V": 5.7}, "spread_in_decades": 1.3}, {"celsius": 300, "log10_per_second": {"r²SCAN+rVV10": 7.9, "HSE06-D3(BJ)": 7.4, "rev-vdW-DF2": 8.0, "RPBE": null, "ωB97M-V": 6.9}, "spread_in_decades": 1.1}, {"celsius": 400, "log10_per_second": {"r²SCAN+rVV10": 8.6, "HSE06-D3(BJ)": 8.2, "rev-vdW-DF2": 8.8, "RPBE": null, "ωB97M-V": 7.8}, "spread_in_decades": 1.0}]}]}, "notes": ["In the search for the lowest product the protons around the graft could move. So its bridging O usually keeps an H, with a neighbouring group having lost one instead, and the graft can gain a further bond to the surface. The equation shows neither."], "states": {"about": "All of these are r²SCAN+rVV10's, unless a key names another method. An atom's number is its place in the cell, and a bonded neighbour is any atom within about 1.3 times the sum of the covalent radii, which at a saddle can be a mere contact. Energies count from the surface before the step, with any arriving gas far away. An imaginary wavenumber is from DFT's curvature along a direction that the optimiser's model gave, so its size is a lower limit. Stiff vibrations are the harmonic ones above 1300 cm⁻¹, of the atoms around the reacting bonds alone. A slab's gap and edges are those of the whole thin slab at its k-points, surface states and underside included, so they aren't the material's own. Where a molecule has no bound empty level, its LUMO is a state of its box. The dipole is the whole cell's, and is positive where its positive end is on top.", "in_order": [{"state": "the surface before the step", "is": "a minimum", "lengths_Å": {"O114–H116": 0.96}, "stiff_vibrations_per_cm": [3882], "bonded_neighbours_Å": {"O114": "H116 0.96, Hf110 1.99", "H116": "O114 0.96"}, "bader_charges_e": {"O114": -1.26, "H116": 0.6}, "gap_eV": {"r²SCAN+rVV10": 6.48, "HSE06-D3(BJ)": 7.47}, "band_edges_from_the_vacuum_eV": {"r²SCAN+rVV10": {"highest_filled": -7.73, "lowest_empty": -1.25}, "HSE06-D3(BJ)": {"highest_filled": -8.62, "lowest_empty": -1.15}}, "dipole_e_Å": 0.34}, {"state": "the arriving gas", "is": "a molecule of TiC₄H₁₂O₄", "lengths_Å": {"Ti119–O121": 1.8}, "stiff_vibrations_per_cm": [1473, 1488, 1492, 2982, 3045, 3051], "bonded_neighbours_Å": {"Ti119": "O131 1.80, O121 1.80, O136 1.80, O126 1.80", "O121": "C120 1.40, Ti119 1.80"}, "bader_charges_e": {"Ti119": 2.27, "O121": -1.17}, "homo_lumo_gap_eV": {"r²SCAN+rVV10": 4.85, "HSE06-D3(BJ)": 6.15}}, {"state": "the adsorbed complex", "is": "a minimum off the path, the lowest that was found with the gas whole, which may lie at another site", "energy_eV": -2.19, "lengths_Å": {"Ti119–O121": 1.98, "O121–Hf110": 2.18, "Ti119–O111": 2.06}, "stiff_vibrations_per_cm": [1465, 1491, 1498, 3011, 3085, 3107, 3862], "bonded_neighbours_Å": {"Hf110": "O117 1.93, O98 1.98, O114 2.01, O111 2.10, O121 2.18, O104 2.47", "O111": "H113 0.97, Ti119 2.06, Hf110 2.10", "Ti119": "O126 1.80, O136 1.81, O131 1.88, O121 1.98, O111 2.06", "O121": "C120 1.43, Ti119 1.98, Hf110 2.18"}, "bader_charges_e": {"Hf110": 2.75, "O111": -1.29, "Ti119": 2.3, "O121": -1.24, "sum over the atoms from the gas": 0.04}, "gap_eV": {"r²SCAN+rVV10": 4.38, "HSE06-D3(BJ)": 5.69}, "dipole_e_Å": 0.44, "other_bonds_since_the_reactants": "Hf110–O121 and O111–Ti119 formed"}, {"state": "the path's start", "is": "a minimum", "energy_eV": -1.92, "lengths_Å": {"H116–O121": 2.82, "Ti119–O114": 2.07, "O114–H116": 0.97, "Ti119–O121": 1.78}, "other_bonds_since_the_reactants": "Hf110–O126 formed"}, {"state": "the saddle", "is": "a saddle", "energy_eV": -1.32, "lengths_Å": {"H116–O121": 1.23, "Ti119–O114": 2.03, "O114–H116": 1.19, "Ti119–O121": 2.01}, "angles_deg": {"O114–H116–O121": 143, "Ti119–O121–H116": 74, "H116–O114–Ti119": 74, "O121–Ti119–O114": 69}, "imaginary_wavenumber_per_cm": 957, "stiff_vibrations_per_cm": [1473, 1480, 1484, 1764, 2998, 3068, 3114], "bonded_neighbours_Å": {"O114": "H116 1.19, Ti119 2.03, Hf110 2.06", "H116": "O114 1.19, O121 1.23, Ti119 2.05", "Ti119": "O131 1.78, O136 1.78, O126 1.95, O121 2.01, O114 2.03, H116 2.05", "O121": "H116 1.23, C120 1.42, Ti119 2.01"}, "bader_charges_e": {"O114": -1.31, "H116": 0.63, "Ti119": 2.27, "O121": -1.18}, "gap_eV": {"r²SCAN+rVV10": 4.3, "HSE06-D3(BJ)": 5.65}, "dipole_e_Å": 0.64, "other_bonds_since_the_reactants": "Hf110–O126 formed"}, {"state": "the path's end", "is": "a minimum", "energy_eV": -2.02, "lengths_Å": {"H116–O121": 0.97, "Ti119–O114": 1.83, "O114–H116": 2.66, "Ti119–O121": 2.16}, "stiff_vibrations_per_cm": [1408, 1474, 1479, 1499, 3025, 3112, 3138, 3602], "bonded_neighbours_Å": {"O114": "Ti119 1.83, Hf110 2.05", "H116": "O121 0.97", "Ti119": "O131 1.80, O136 1.80, O114 1.83, O126 1.97, O121 2.16", "O121": "H116 0.97, C120 1.44, Ti119 2.16"}, "bader_charges_e": {"O114": -1.23, "H116": 0.63, "Ti119": 2.29, "O121": -1.19}, "gap_eV": {"r²SCAN+rVV10": 4.58, "HSE06-D3(BJ)": 5.91}, "dipole_e_Å": 0.45, "other_bonds_since_the_reactants": "Hf110–O126 formed"}, {"state": "the surface after the step", "is": "a minimum", "lengths_Å": {"Ti119–O114": 1.79}, "bonded_neighbours_Å": {"O114": "Ti119 1.79, Hf110 2.07", "Ti119": "O131 1.77, O114 1.79, O136 1.79, O126 1.90"}, "bader_charges_e": {"O114": -1.2, "Ti119": 2.26}, "gap_eV": {"r²SCAN+rVV10": 4.68, "HSE06-D3(BJ)": 5.97}, "band_edges_from_the_vacuum_eV": {"r²SCAN+rVV10": {"highest_filled": -6.87, "lowest_empty": -2.2}, "HSE06-D3(BJ)": {"highest_filled": -7.7, "lowest_empty": -1.73}}, "dipole_e_Å": 0.69, "other_bonds_since_the_reactants": "Hf110–O126 formed"}, {"state": "the leaving gas", "is": "a molecule of CH₄O", "lengths_Å": {"H116–O121": 0.96}, "stiff_vibrations_per_cm": [1376, 1475, 1495, 1508, 2989, 3037, 3113, 3832], "bonded_neighbours_Å": {"H116": "O121 0.96", "O121": "H116 0.96, C120 1.42"}, "bader_charges_e": {"H116": 0.56, "O121": -1.11}, "homo_lumo_gap_eV": {"r²SCAN+rVV10": 6.43, "HSE06-D3(BJ)": 7.07}}]}, "structures": {"about": "Positions in Å of the reacting groups and the atoms that hold them, with the vacuum along +z. The slab is periodic in its plane, so two bonded atoms may be printed a cell apart. The minima and saddles are r²SCAN+rVV10's.", "the path's start": "Hf110 2.74 11.22 15.44; O114 2.96 13.41 15.28; H116 3.23 13.67 14.39; Ti119 4.48 13.90 16.60; C120 3.98 16.89 15.80; O121 4.45 15.59 16.06; H122 3.95 17.46 16.73; H123 4.64 17.39 15.10; H124 2.97 16.85 15.38; C125 4.56 11.22 18.06; O126 3.99 11.95 16.98; H127 4.20 10.19 18.04; H128 4.28 11.69 19.00; H129 5.65 11.22 17.97; C130 7.29 14.04 15.68; O131 6.10 13.32 15.95; H132 7.81 14.25 16.62; H133 7.07 14.98 15.17; H134 7.95 13.43 15.05; C135 4.67 15.35 19.16; O136 4.48 14.20 18.39; H137 5.20 16.13 18.60; H138 5.26 15.10 20.05; H139 3.71 15.75 19.49", "the saddle": "Hf110 2.72 11.35 15.44; O114 3.00 13.39 15.45; H116 3.50 14.39 15.07; Ti119 4.61 13.70 16.66; C120 4.24 16.50 15.67; O121 4.45 15.15 15.27; H122 5.06 16.82 16.31; H123 4.24 17.14 14.78; H124 3.29 16.61 16.20; C125 4.99 10.96 17.82; O126 4.26 11.80 16.93; H127 5.10 9.97 17.37; H128 4.46 10.88 18.77; H129 5.99 11.38 17.99; C130 7.51 14.05 15.81; O131 6.38 13.70 16.57; H132 8.31 14.40 16.47; H133 7.25 14.86 15.11; H134 7.87 13.19 15.24; C135 4.81 15.24 19.20; O136 4.17 14.51 18.18; H137 4.51 16.29 19.14; H138 5.90 15.18 19.10; H139 4.52 14.84 20.17", "the path's end": "Hf110 2.71 11.41 15.47; O114 2.81 13.45 15.32; H116 3.44 15.91 14.52; Ti119 4.08 14.05 16.50; C120 4.25 17.14 15.84; O121 4.03 15.84 15.29; H122 5.15 17.08 16.45; H123 4.42 17.86 15.04; H124 3.40 17.45 16.45; C125 5.01 11.50 17.87; O126 4.11 12.14 16.98; H127 5.20 10.48 17.52; H128 4.57 11.45 18.87; H129 5.95 12.05 17.91; C130 7.10 14.41 15.85; O131 5.86 14.24 16.50; H132 7.85 14.72 16.57; H133 7.01 15.18 15.07; H134 7.42 13.47 15.38; C135 3.99 15.46 19.10; O136 3.42 14.86 17.96; H137 3.68 16.51 19.15; H138 5.08 15.42 19.07; H139 3.63 14.95 20.00"}, "notes_on_the_results": {"doubts": ["This path's product lies 0.6 eV above the lowest that was found in r²SCAN+rVV10, so the rise to it is this path's alone, and the step's may be far lower."]}, "run_times": ["search for the lowest product with the learned potential PET-MAD and D3(BJ), 5 runs (117 to 139 atoms): 284 to 1,056 s each on 16 vCPUs (AMD EPYC, Intel Xeon).", "first guesses at the step's saddles with the learned potential PET-MAD and D3(BJ), 5 runs (117 to 139 atoms): 249 to 491 s each on 16 vCPUs (AMD EPYC, Intel Xeon).", "relaxations with a learned potential, and not DFT, 6 runs (115 to 139 atoms): 28 to 67 s each on one shared H100.", "checks of the proposed structures with the learned potential PET-MAD and D3(BJ), 6 runs (117 to 139 atoms): 30 to 865 s each on 8 vCPUs (AMD EPYC, Intel Xeon).", "r²SCAN+rVV10 relaxation in our DFT code, with the learned potential PET-MAD choosing the steps, 30 runs (112 to 139 atoms): 25 to 275 s each on 16 vCPUs (AMD EPYC, Intel Xeon).", "r²SCAN+rVV10 single point in our DFT code, with a search for lower electronic states, 33 runs (112 to 139 atoms): 40 to 193 s each on 16 vCPUs (AMD EPYC, Intel Xeon).", "r²SCAN+rVV10 relaxation of a molecule in our DFT code, with the learned potential PET-MAD choosing the steps, 4 runs (3 to 6 atoms): 12 to 27 s each on 8 vCPUs (AMD EPYC, Intel Xeon).", "r²SCAN+rVV10 single point of a molecule in our DFT code, with a search for lower electronic states, 4 runs (3 to 6 atoms): 15 to 34 s each on 8 vCPUs (AMD EPYC, Intel Xeon).", "search for the step's paths with the learned potential PET-MAD and D3(BJ) (139 atoms): 3,323 s on 16 vCPUs (Intel Xeon).", "searches for saddles and their ends with a learned potential, and not DFT, 3 runs (139 atoms): 40 to 411 s each on one shared H100.", "turning groups about their bonds, with no energies: 3 s on 4 vCPUs (AMD EPYC).", "r²SCAN+rVV10 relaxation of a molecule in our DFT code, with the learned potential PET-MAD choosing the steps (21 atoms): 95 s on 16 vCPUs (AMD EPYC).", "r²SCAN+rVV10 single point of a molecule in our DFT code, with a search for lower electronic states (21 atoms): 56 s on 16 vCPUs (AMD EPYC).", "r²SCAN+rVV10 search for saddles and their ends in our DFT code, with the learned potential PET-MAD choosing the steps (139 atoms): 2,169 s on 16 vCPUs (AMD EPYC).", "relaxations with the learned potential PET-MAD and D3(BJ), 2 runs (133 atoms): 107 to 361 s each on 16 vCPUs (AMD EPYC).", "rev-vdW-DF2 single point in our DFT code, with a search for lower electronic states, 2 runs (118 to 133 atoms): 55 to 82 s each on 16 vCPUs (AMD EPYC, Intel Xeon).", "RPBE single point in our DFT code, with a search for lower electronic states, 2 runs (118 to 133 atoms): 33 to 55 s each on 16 vCPUs (AMD EPYC, Intel Xeon).", "HSE06-D3(BJ) single point in our DFT code, with a search for lower electronic states (133 atoms): 16 s on one H100.", "ωB97M-V single point in our DFT code, with a search for lower electronic states (133 atoms): 57 s on one H100.", "rev-vdW-DF2 single point of a molecule in our DFT code, with a search for lower electronic states (21 atoms): 29 s on 16 vCPUs (AMD EPYC).", "RPBE single point of a molecule in our DFT code, with a search for lower electronic states (21 atoms): 18 s on 16 vCPUs (AMD EPYC).", "HSE06-D3(BJ) single point of a molecule in our DFT code, with a search for lower electronic states (21 atoms): 12 s on one H200.", "ωB97M-V single point of a molecule in our DFT code, with a search for lower electronic states (21 atoms): 16 s on one H200.", "rev-vdW-DF2 single point of a molecule in our DFT code, with a search for lower electronic states (6 atoms): 23 s on 8 vCPUs (Intel Xeon).", "RPBE single point of a molecule in our DFT code, with a search for lower electronic states (6 atoms): 14 s on 8 vCPUs (Intel Xeon).", "HSE06-D3(BJ) single point of a molecule in our DFT code, with a search for lower electronic states (6 atoms): 24 s on 8 vCPUs (Intel Xeon).", "ωB97M-V single point of a molecule in our DFT code, with a search for lower electronic states (6 atoms): 50 s on 8 vCPUs (AMD EPYC).", "HSE06-D3(BJ) single point in our DFT code, with a search for lower electronic states (118 atoms): 17 s on one H200.", "ωB97M-V single point in our DFT code, with a search for lower electronic states (118 atoms): 29 s on one H200.", "rev-vdW-DF2 single points on 4 structures in our DFT code, with a search for lower electronic states (139 atoms): 323 s on 16 vCPUs (AMD EPYC).", "RPBE single points on 4 structures in our DFT code, with a search for lower electronic states (139 atoms): 164 s on 16 vCPUs (AMD EPYC).", "HSE06-D3(BJ) single points on 4 structures in our DFT code, with a search for lower electronic states (139 atoms): 62 s on one H200.", "ωB97M-V single points on 4 structures in our DFT code, with a search for lower electronic states (139 atoms): 150 s on one H200.", "r²SCAN+rVV10 force constants by finite differences in our DFT code, 6 runs (21 to 139 atoms): 206 to 2,424 s each on 16 vCPUs (AMD EPYC, Intel Xeon).", "r²SCAN+rVV10 force constants by finite differences in our DFT code (6 atoms): 142 s on 8 vCPUs (Intel Xeon)."]}